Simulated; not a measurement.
{"fragment": "AlH(CH3)2", "formula": "AlC2H7", "covered_by": "CH3*, 7 in the cell, or 6.5 a nm²", "face": "RuAl(100)", "about": "Part of a network of reactions for the thermal atomic layer deposition of RuAl on itself. The slab was cut from the crystal at rev-vdW-DF2's lattice (a = 2.993 Å), and is 8.8 Å thick, with its lowest 57% of atoms held and Al outermost. In rev-vdW-DF2 it had the lowest surface energy of 8 endings of 5 low-index faces that aren't polar, each in its smallest cell, at chemical potentials midway between those of the film's equilibria with its two neighbouring solids. In rev-vdW-DF2's tests of this slab with Cl, CO and an adatom, a finer k-mesh than the energies' moved an energy of adsorption by up to 0.02 eV (0.9%), a wider cell (where the site was the same) by 0.02 eV (0.9%), and more held layers by 0.02 eV (1.2%), where the percentages are of those energies' mean size.", "method": "Plane-wave PAW DFT in our DFT code. rev-vdW-DF2 made the structures and vibrations, from starts that learned potentials proposed, and r²SCAN+rVV10, optB88-vdW and RPBE are single points on those structures. optB88-vdW is close kin to rev-vdW-DF2, so their agreement shows little. RPBE has no dispersion, so it binds large fragments too weakly, to the slab and to each other. A star marks what is adsorbed. Energies are electronic, with no zero-point energy unless they say so. PET-MAD ran with D3 dispersion. The slab is Al48Ru36, with its lowest 48 atoms held, in a cell of 1.07 nm² by 27.5 Å, with a dipole correction. Its k-mesh is 2×2 shifted for structures and 3×3 for energies, which are extrapolated from a Gaussian smearing of 0.2 eV. Each energy had a search for lower electronic states. rev-vdW-DF2's also tested for a magnet, and the other methods have spin only where it found one. In a bond or a structure the slab's atoms are marked (s) and the layer's (l), and z is from the slab's highest atom under the layer alone. Atoms count as bonded within 1.22 times the sum of their covalent radii plus 0.1 Å, and hollows of different stacking aren't told apart. Wavenumbers are with the slab held still, so by the reduced mass the stretch of a bond to one of its atoms is too low, by up to about half where that atom is much the lighter. The layer is held still too, so the stretch of a heavy atom's bond to one of its light atoms can be several times too low. The layer's copies are spectators, and whatever the equation names is added to them. Every structure has that same count, which stay whole on the slab but are arranged anew, and its energy is taken against the layer alone, as its own search arranged it, which needn't be the lowest way. What is added can squeeze the spectators into the rest of a small cell, which can cost more than on a wide face at this coverage. Only a metal atom that is added, bare or in a complex, may bond to spectators, and not if one of its ligands is their like. Any other bond to one counts as another species, and so as another step. Whether such a layer would form, or last at a process's temperature, isn't tested here.", "the_layer_alone_in_rev-vdW-DF2": {"copies_by_their_bonds": {"C to 1 Al": 7}}, "known_errors": ["Against 9 binding energies of H, O and small molecules on Ru, Rh and Ir, derived from measurements, the mean absolute error was 0.33 eV (29% of the mean size) in rev-vdW-DF2, 0.49 (43%) in r²SCAN+rVV10, 0.33 (29%) in optB88-vdW and 0.29 (25%) in RPBE. In rev-vdW-DF2, all of them were too strong. RPBE's error is mostly that of NH₃ and two alkanes, which it binds too weakly or not at all. In rev-vdW-DF2, 7 differences between them of over 0.2 eV (0.61 on average) were 25% off, and 100% had the right sign. So rev-vdW-DF2 missed our pass mark (0.2 eV and 25%, with differences under 50% off and 85% right in sign). Trends between faces are barely tested. No measured case had a halogen, a precursor or a large ligand, or was on Mo or a compound.", "In all 26 whole reactions that were checked against tabulated enthalpies (of metal halides, carbonyls and RuO₄), all four methods put the way from the gaseous precursor to the film too far uphill, by a mean 1.6 to 1.9 eV a molecule (47% to 57% of the mean size). Their spread doesn't show this error, and how it's shared among the steps is unknown.", "That check is of clean faces. Among spectators only two values were checked, water's binding among O on Ru and CO's barrier to burning among O on Rh (with 0.44 of a layer, against the measured 0.5), and the mean absolute error was 0.18 eV (20% of the mean size) in rev-vdW-DF2, 0.33 (37%) in r²SCAN+rVV10, 0.18 (21%) in optB88-vdW and 0.27 (30%) in RPBE. These are too few for a pass.", "A lower arrangement may exist. A fragment that is no step's reactant has seldom had such a start.", "Of 161 random states and tops on covered faces, a search twice as long from another seed found one lower by over 0.1 eV for 29 (18%), by 1.12 eV at most, and only a higher one for 25. It found one for 1 of the 2 that had none.", "In 14 random cases with no spin in the narrower cells, VASP's r²SCAN+rVV10 gave the saddles' heights over their two ends within 0.008 eV of this program's on average (1.0% of their mean size), and 0.04 eV at worst."], "search": "The learned potential PET-MAD relaxed 56 starts, and then 32 changes to the lowest. The starts brought the free molecule down onto the layer or into a hole in it, or took its poses from the clean face, so a lower form may lie behind a barrier. Some were set aside, as it bonded to a spectator (26 starts). Another learned potential relaxed the lowest again. DFT relaxed 6 of the proposed structures.", "reaction": "AlH(CH3)2(g) → AlH(CH3)2*", "its_energy_eV": {"covered": {"rev-vdW-DF2": -1.22, "r²SCAN+rVV10": -1.59, "optB88-vdW": -1.18, "RPBE": 0.3, "range": "1.89 eV, 176% of their mean size (0.41 eV without RPBE)", "signs": "differ, but only by RPBE's"}, "clean": {"rev-vdW-DF2": -1.99, "r²SCAN+rVV10": -2.23, "optB88-vdW": -1.97, "RPBE": -1.28}}, "rise_from_the_clean_face_eV": {"rev-vdW-DF2": 0.77, "r²SCAN+rVV10": 0.65, "optB88-vdW": 0.79, "RPBE": 1.59, "range": "0.94 eV, 99% of their mean size (0.14 eV without RPBE)", "signs": "agree"}, "entrance": "PET-MAD pressed the molecule through the layer onto the slab and lifted it off in several ways, and DFT relaxed only the highest point of the lowest one or two, with the height of its centre held and springs that keep its bonds from stretching far, which can raise it. A point whose layer then moved by over 0.8 Å is passed over, so the easiest way in may be lower. It lay 5.1 Å from the slab, and at -0.21 eV against the free molecule in rev-vdW-DF2. So no clear barrier over the gas was seen, but the potential may hide one further in. The layer moved by up to 0.3 Å in that relaxation, so a point further in may lie higher.", "in_rev-vdW-DF2": {"bonded": "Al to 4 Al and 1 Ru; C to 1 Al; H to 1 Al", "bonded_on_the_clean_face": "Al to 4 Al and 1 Ru; C to 1 Al; H to 1 Al", "bonds_to_the_slab_Å": {"Al1–Al(s)": [2.63, 2.66, 2.89, 2.9], "Al1–Ru(s)": [2.79], "C2–Al(s)": [2.26], "H10–Al(s)": [1.67]}, "own_bonds_Å": {"Al1–C2": 2.08, "Al1–C6": 1.98, "Al1–H10": 1.75}, "bader_charge_e": -0.27, "bader_charges_e": {"Al1": 2.04, "C2": -0.91, "C6": -0.71}, "work_function_eV": {"the_layer_alone": 5.05, "with_it": 4.86}, "wavenumbers_cm-1": "121 128 173 182 187 206 224 245 294 485 563 613 642 654 685 734 1175 1230 1283 1365 1391 1396 1413 1592 2910 2923 2965 3020 3022 3071", "to_the_nearest_spectators_Å": ["H10–H(l) 2.07", "H3–H(l) 2.20", "H4–H(l) 2.20"], "structure_Å": "Al1 0.00 0.00 1.40; C2 -0.34 1.94 2.06; H3 0.65 2.13 2.49; H4 -0.72 2.94 1.78; H5 -1.04 1.66 2.88; C6 0.16 -1.23 2.94; H7 -0.63 -1.97 3.07; H8 0.14 -0.57 3.82; H9 1.14 -1.74 2.95; H10 1.73 0.27 1.35; Ru(s) -0.24 -0.11 -1.37; Al(s) 0.24 -2.28 -0.37; Al(s) -0.59 2.06 -0.18; Al(s) 1.98 0.32 -0.30; Al(s) -2.41 -0.53 -0.09; H(l) 3.17 1.48 2.22; H(l) 1.01 4.30 2.64; H(l) -2.64 3.68 2.58"}, "run_times": ["a search for a fragment's layers with the learned potential PET-MAD (140 atoms): 3,608 s on 16 vCPUs (AMD EPYC).", "anneals by molecular dynamics, and relaxations with a learned potential, and not DFT (112 atoms): 121 s on one shared H100.", "relaxations with a learned potential, and not DFT, 2 runs (112 to 122 atoms): 1 s each on one shared H100.", "rev-vdW-DF2 relaxation of a slab in our DFT code, 11 runs (112 to 122 atoms): 65 to 783 s each on 16 vCPUs (AMD EPYC, Intel Xeon).", "rev-vdW-DF2 single point on a slab in our DFT code, with a search for lower electronic states, 7 runs (112 to 122 atoms): 27 to 450 s each on 16 vCPUs (AMD EPYC, Intel Xeon).", "a search for a fragment's poses with the learned potential PET-MAD (94 atoms): 849 s on 16 vCPUs (AMD EPYC).", "a search for a fragment's poses among spectators with the learned potential PET-MAD (122 atoms): 957 s on 16 vCPUs (AMD EPYC).", "r²SCAN+rVV10 single point on a slab in our DFT code, with a search for lower electronic states, 4 runs (112 to 122 atoms): 113 to 361 s each on 16 vCPUs (AMD EPYC, Intel Xeon).", "optB88-vdW single point on a slab in our DFT code, with a search for lower electronic states, 4 runs (112 to 122 atoms): 54 to 77 s each on 16 vCPUs (AMD EPYC).", "RPBE single point on a slab in our DFT code, with a search for lower electronic states, 4 runs (112 to 122 atoms): 54 to 79 s each on 16 vCPUs (AMD EPYC, Intel Xeon).", "rev-vdW-DF2 force constants of an adsorbate by finite differences in our DFT code, 2 runs (122 atoms): 422 to 738 s each on 16 vCPUs (AMD EPYC, Intel Xeon).", "rev-vdW-DF2 relaxation with a molecule's height held in our DFT code, with the learned potential PET-MAD choosing the steps, 2 runs (122 atoms): 148 to 187 s each on 16 vCPUs (Intel Xeon)."]}